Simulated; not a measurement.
{"formula": "Pb4Ga4GeS12", "space_group": "P-42_1c", "property": "the band gap in LAK, TASK, mTASK or HLE17, semilocal stand-ins for a hybrid", "method": {"name": "a meta-GGA made for gaps, starting from the crystal as relaxed in r²SCAN", "program": "VASP 6.6.1", "settings": {"functional": "LAK"}, "run_in": "LAK", "in_general": "Each meta-GGA is self-consistent on the ground state's structure and magnetic order, without spin–orbit coupling. Against measured gaps, our mean signed errors for s–p semiconductors and for insulators over 4.5 eV were: TASK +0.1 and −0.5 eV, mTASK +0.4 and +0.5, LAK −0.2 and −2.4, HLE17 −0.3 and −1.7, and r²SCAN −0.6 and −2.5. All were low for oxides with empty d shells, and TASK averaged −0.7 in oxides and fluorides. VASP gives the levels, and our own scripts find the band edges. Any check in GPAW calls Libxc through a wrapper of our own for LAK and HLE17, and makes some of its PAW files afresh."}, "structure": {"cell": {"a": 12.782, "c": 6.21}, "sites": [["Pb", "8e", 0.0079, 0.3166, 0.4057], ["Ga", "8e", 0.148, 0.764, 0.957], ["Ge", "2a", 0, 0, 0], ["S", "8e", 0.019, 0.6406, 0.9652], ["S", "8e", 0.0923, 0.0966, 0.2294], ["S", "8e", 0.1898, 0.7943, 0.3092]], "relaxed_in": "r²SCAN", "starting_structure": "a measured one from the Crystallography Open Database"}, "values": {"band_gap_in_LAK_in_eV": 2.96, "excess_of_the_least_direct_gap_over_the_band_gap_in_LAK_in_eV": 0.12}, "notes_on_the_results": {"notes": ["Band gap in LAK, by VASP, on the structure that r²SCAN gave: 2.96 eV, indirect, from M to A. The least direct gap is 3.08 eV, at A.", "Band gap in r²SCAN itself, by our DFT code in the ground state: 2.68 eV, indirect, from M to A."]}, "run_times": {"this_calculation": ["VASP, LAK ground state and band-edge search (42 atoms, 12 k-points): 87 min on 16 vCPUs (AMD EPYC)."]}}